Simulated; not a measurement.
{"formula": "Li2TlNbS4", "space_group": "I-42m", "property": "relaxed structure and formation energy", "method": {"name": "r²SCAN", "program": "our DFT code", "known_error": "On compounds other than oxides and halides in our tests, it missed measured formation enthalpies by 0.06 eV per atom and volumes by 1.6% on average. Its competing phases and elements may have used any of our builds. Put on one zero, their energies agreed within 0.13 meV per atom in nine of ten, but about one magnetic run in fifty ended in another state."}, "notes": ["A learned potential took the relaxation's first steps, and DFT finished it. No distortion of lower symmetry was looked for, except any that an order of spins or orbitals brings, so the crystal may be unstable against one.", "The values with spin–orbit coupling rest on a further run, with no atom moved. All the others leave it out. In our tests on six compounds, our DFT code and VASP differed by 0.01 eV per atom on average in the coupling's effect on the formation energy.", "The hull is built from a list of measured and predicted phases of these elements, in the same method. Most of those were relaxed by a learned potential and then loosely by DFT, which in a few left the potential's cell as it was.", "In our tests the cohesive energies of 22 transition metals missed by 0.4 eV per atom on average, and a compound carries its elements' errors in proportion.", "Without spin–orbit coupling, which lowers free atoms of Tl, Pb, Bi and Po, the cohesive energy is too high.", "The formation energy is relative to bcc Li, hcp Tl, bcc Nb and orthorhombic S₈.", "Our list of phases has no other structure of this formula, so none was compared.", "The gap in r²SCAN is typically 20 to 30% too narrow, by our tests."], "values": {"formation_energy_eV_per_atom": -1.136, "energy_above_hull_meV_per_atom": 31, "cohesive_energy_eV_per_atom": 4.07, "band_gap_eV": 1.95, "gap_is_direct": false, "least_direct_gap_eV": 1.97, "density_g_per_cm3": 3.82, "volume_Å3_per_atom": 23.85, "magnetic_order": "none", "formation_energy_with_spin_orbit_eV_per_atom": -1.116, "band_gap_with_spin_orbit_eV": 1.93, "least_direct_gap_with_spin_orbit_eV": 1.93, "dimensions_of_bonding": 3, "is_polar": false, "nearest_neighbours_Å": {"Nb–S": 2.28, "Li–S": 2.55, "Tl–S": 3.18}, "neighbours": {"Li": "4 S at 2.55 Å [LiS₄, with angles of 96 and 144°]", "Tl": "8 S (4 at 3.18 and 4 at 3.46 Å) [TlS₈ triangular dodecahedron]", "Nb": "4 S at 2.28 Å [NbS₄ tetrahedron]", "S": "1 Nb at 2.28 Å, 2 Li at 2.55 Å and 2 Tl at 3.18 and 3.46 Å"}, "shortest_distances_of_other_pairs_Å": {"Li–Tl": 3.97, "Li–Nb": 3.97}, "lowest_mixture_of_other_formulas": [{"formula": "Li3NbS4", "space_group": "I-43m", "share_of_atoms": 0.667, "formation_energy_eV_per_atom": -1.353, "structure_is_from": "the Materials Project"}, {"formula": "Tl3NbS4", "space_group": "I-43m", "share_of_atoms": 0.333, "formation_energy_eV_per_atom": -0.795, "structure_is_from": "the Materials Project"}], "energy_above_that_mixture_meV_per_atom": 31}, "structure": {"cell": {"a": 6.698, "c": 8.506}, "sites": [["Li", "4d", 0, 0.5, 0.25], ["Tl", "2a", 0, 0, 0], ["Nb", "2b", 0, 0, 0.5], ["S", "8i", 0.1956, 0.1956, 0.3429]], "relaxed_in": "r²SCAN", "before_relaxation": {"source": "a calculated one from the Alexandria database", "space_group": "I-42m", "cell": {"a": 6.713, "c": 8.633}, "sites": [["Li", "4d", 0, 0.5, 0.25], ["Tl", "2a", 0, 0, 0], ["Nb", "2b", 0, 0, 0.5], ["S", "8i", 0.1961, 0.1961, 0.3437]]}}, "notes_on_the_results": {"notes": ["Through its 4 S, Li shares edges with 4 Tl, and corners with 4 Li (Li–S–Li 137°) and 4 Nb. Through its 8 S, Tl shares edges with 8 Li and 2 Nb, and corners with 8 Tl and 4 Nb. Through its 4 S, Nb shares edges with 2 Tl, and corners with 8 Li and 4 Tl.", "No moments survive from a start with parallel spins.", "The band gap is indirect, from the zone-boundary point k = (0.5, 0, 0.5) to the zone-boundary point k = (0, 0, 1). The least direct gap lies at the zone-boundary point k = (0.5, 0, 0.5). Here k is in the reciprocal axes of the conventional cell."]}, "run_times": {"relaxation_and_ground_state": ["The learned potential PET-MAD, first guess at the structure, which DFT may not use (8 atoms): 11 s on 4 vCPUs (AMD EPYC).", "Our DFT code, r²SCAN single point, 2 runs (8 atoms): 6 s (3×3×3 k-mesh) and 11 s (75 k-points, spin-polarised) on 4 vCPUs (Intel Xeon).", "Our DFT code, r²SCAN relaxation, 2 runs (8 atoms): 13 s (192 k-points, 2 steps) and 17 s (75 k-points, 6 steps) on 4 vCPUs (Intel Xeon).", "Our DFT code, r²SCAN single point with band energies, 2 runs (8 atoms, 75 k-points): 6 s (bands at 28 k-points) and 22 s (bands at 60 k-points) on 4 vCPUs (Intel Xeon).", "Our DFT code, r²SCAN+SOC single point with band energies (8 atoms, 3×3×3 k-mesh, bands at 8 k-points): 14 s on 4 vCPUs (Intel Xeon).", "Together these used 6.7 vCPU-minutes."]}}